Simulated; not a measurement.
{"formula": "Mn3Fe", "space_group": "Pmm2", "property": "relaxed structure and formation energy", "method": {"name": "r²SCAN", "program": "dft", "known_error": "On magnetic metals in our tests, it missed measured formation enthalpies by 0.08 eV per atom and volumes by 2% on average. Its competing phases and elements may have used any of our builds. Put on one zero, their energies agreed within 0.13 meV per atom in nine of ten, but about one magnetic run in fifty ended in another state."}, "notes": ["A learned potential took the relaxation's first steps, and DFT finished it. No distortion of lower symmetry was looked for, except any that an order of spins or orbitals brings, so the crystal may be unstable against one.", "The hull is built from a list of measured and predicted phases of these elements, in the same method. Most of those were relaxed by a learned potential and then loosely by DFT, which in a few left the potential's cell as it was.", "In our tests the cohesive energies of 22 transition metals missed by 0.4 eV per atom on average, and a compound carries its elements' errors in proportion.", "The states at the Fermi level are averaged over about 0.1 eV.", "A label such as Mn1 counts that element's sites, in the structure's order.", "The formation energy is relative to antiferromagnetic δ-Mn (lower in r²SCAN than its usual form) and ferromagnetic bcc Fe.", "r²SCAN puts the magnetic metals Cr, Fe and Co too low in energy beside many of their compounds, so one that has been made can seem unstable, most of all where that element is among its competing phases. In our tests, the formation energies of CoSb, Co₂P, Zr₂Co, HfCo₂, FeGe, FeSi and Cr₃Si lay about 0.1 to 0.2 eV per atom above measured ones, but those of Pt's alloys with Cr or Fe (CrPt₃, FePt, FePt₃ and Fe₃Pt) lay about as far below.", "r²SCAN can give a metal moments that are too large, or that the real one lacks, and can choose the wrong order.", "r²SCAN's large moments on Mn made several metals' volumes over 5% too large in our tests."], "caution": "Some of these results are doubtful; see the notes after them.", "structure": {"cell": {"a": 2.653, "b": 4.378, "c": 4.77}, "sites": [["Mn", "1a", 0, 0, 0], ["Mn", "1b", 0, 0.5, 0.3153], ["Mn", "1c", 0.5, 0, 0.5057], ["Fe", "1d", 0.5, 0.5, 0.8268]], "relaxed_in": "r²SCAN", "before_relaxation": {"source": "a calculated one from the Alexandria database", "space_group": "Pmm2", "cell": {"a": 2.486, "b": 3.967, "c": 4.284}, "sites": [["Mn", "1a", 0, 0, 0], ["Mn", "1b", 0, 0.5, 0.3367], ["Mn", "1c", 0.5, 0, 0.5006], ["Fe", "1d", 0.5, 0.5, 0.8393]]}}, "values": {"formation_energy_eV_per_atom": 0.102, "energy_above_hull_meV_per_atom": 102, "cohesive_energy_eV_per_atom": 3.49, "band_gap_eV": 0.0, "states_at_fermi_level_per_eV_per_atom": 0.61, "unenhanced_sommerfeld_coefficient_mJ_per_K2_per_mol_of_atoms": 1.44, "density_g_per_cm3": 6.61, "volume_Å3_per_atom": 13.85, "magnetic_order": "antiferromagnetic", "kind_of_order_is_decided_in_this_method": true, "net_moment_μB_per_formula_unit": 0.0, "dimensions_of_bonding": 3, "is_polar": true, "nearest_neighbours_Å": {"Fe–Fe": 2.65, "Mn–Mn": 2.65}, "neighbours": {"Mn1": "8 Mn at 2.65 to 2.75 Å and 4 Fe at 2.69 Å [anticuboctahedron]", "Mn2": "8 Mn (2 at 2.65, 2 at 2.66 and 4 at 2.72 Å) and 4 Fe (2 at 2.68 and 2 at 2.78 Å) [anticuboctahedron]", "Mn3": "10 Mn at 2.65 to 2.75 Å and 2 Fe at 2.67 Å [anticuboctahedron]", "Fe": "2 Fe at 2.65 Å and 10 Mn at 2.67 to 2.78 Å [anticuboctahedron]"}, "lowest_mixture_of_other_formulas": [{"formula": "Mn", "share_of_atoms": 0.75}, {"formula": "Fe", "share_of_atoms": 0.25}], "energy_above_that_mixture_meV_per_atom": 102}, "notes_on_the_results": {"notes": ["Another structure of this formula, one built by analogy with a form of FeNi₃, in space group P4/mmm, lies 53 meV per atom below the crystal. That structure has a formation energy of 0.049 eV per atom and 13.1 Å³ per atom, and is listed with 4 atoms in its primitive cell. On its own mesh of k-points, that structure's gap is zero in r²SCAN."]}, "run_times": {"relaxation_and_ground_state": ["The learned potential PET-OMat, first guess at the structure, which DFT may not use (4 atoms): 7 s on 4 vCPUs (Intel Xeon).", "r²SCAN single point, 4 runs (4 atoms, spin-polarised): from 26 s (792 k-points, light settings) to 3.0 min (224 k-points) on 4 vCPUs, summing to 6.7 min.", "r²SCAN relaxation, 7 runs (spin-polarised): from 10 s (8 atoms, 360 k-points, 6 steps) to 37 s (8 atoms, 360 k-points, 8 steps) on 16 vCPUs, summing to 2.6 min.", "r²SCAN single point, 38 runs (spin-polarised, light settings): from 9 s (4 atoms, 792 k-points) to 34 s (8 atoms, 396 k-points) on 4 vCPUs, summing to 12 min.", "r²SCAN single point, 19 runs (8 atoms, spin-polarised): from 5 s (396 k-points, light settings) to 25 s (448 k-points, light settings) on 16 vCPUs, summing to 4.7 min.", "r²SCAN single point with band energies (8 atoms, 792 k-points, bands at 335 k-points, spin-polarised): 90 s on 16 vCPUs (Intel Xeon).", "Together these used 3.6 vCPU-hours."]}}